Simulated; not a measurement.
{"formula": "Bi4Ru6O19", "space_group": "P1", "property": "refractive index and optical absorption", "method": {"name": "r²SCAN by independent particles, moved to HSE06's gap, without excitons, local fields, phonons or spin–orbit coupling", "program": "dft", "known_error": "We have no test on magnets, and in our tests on 54 other crystals with direct gaps over 1.2 eV, it missed the refractive index measured below the gap by 3% on average."}, "notes": ["Spin–orbit coupling, which is left out, may change the gap and this spectrum.", "The onsets share the error of HSE06's gap. In our one test on a magnet of a 4d or 5d metal HSE06's gap was about 2 eV wider than the measured one, and in 44 magnetic insulators of 3d metals it missed by 0.7 eV on average.", "The remaining notes are on the crystal's structure and ground state.", "The magnetic orders were compared without spin–orbit coupling, which is strong on Ru, and can change which is lowest.", "r²SCAN can choose the wrong magnetic order, or give one to a crystal that really has none."], "caution": "Some of these results are doubtful; see the notes after them.", "values": {"refractive_index_at_long_wavelengths": 4.02, "electronic_permittivity": 16.2, "refractive_index_at_589_nm": 2.68, "refractive_index_at_589_nm_by_polarisation": {"at 47° from a": 2.56, "at 29° from c": 2.74, "nearly perpendicular to the ac plane": 2.75}, "birefringence_at_long_wavelengths": 0.33, "birefringence_at_589_nm": 0.194, "abbe_number": null, "onset_of_direct_absorption_at_1_per_μm_eV": 0.92, "onset_above_band_gap_eV": 0.0, "onset_of_direct_absorption_at_10_per_μm_eV": 0.95, "direct_absorption_at_589_nm_per_μm": 33, "efficiency_of_an_ideal_solar_cell_0.5_μm_thick_by_direct_absorption_percent": 30.4}, "structure": {"cell": {"a": 7.716, "b": 7.771, "c": 7.792, "alpha": 109.41, "beta": 109.27, "gamma": 109.14}, "sites": [["Bi", "1a", 0, 0, 0], ["Bi", "1a", 0.0005, 0.2897, 0.6867], ["Bi", "1a", 0.2981, 0.5948, 0.2796], ["Bi", "1a", 0.6106, 0.3103, 0.0102], ["Ru", "1a", 0.1181, 0.9284, 0.4788], ["Ru", "1a", 0.3461, 0.7977, 0.8414], ["Ru", "1a", 0.4798, 0.4294, 0.6225], ["Ru", "1a", 0.4884, 0.1555, 0.3514], ["Ru", "1a", 0.6239, 0.7993, 0.1186], ["Ru", "1a", 0.8455, 0.6615, 0.4906], ["O", "1a", 0.0349, 0.2995, 0.9879], ["O", "1a", 0.0466, 0.6735, 0.726], ["O", "1a", 0.2573, 0.9186, 0.3099], ["O", "1a", 0.2824, 0.236, 0.6694], ["O", "1a", 0.3026, 0.2896, 0.309], ["O", "1a", 0.3101, 0.561, 0.6169], ["O", "1a", 0.311, 0.6295, 0.9872], ["O", "1a", 0.3486, 0.9335, 0.683], ["O", "1a", 0.3551, 0.0467, 0.0436], ["O", "1a", 0.5961, 0.6017, 0.2374], ["O", "1a", 0.6351, 0.0012, 0.3592], ["O", "1a", 0.645, 0.5848, 0.9229], ["O", "1a", 0.6553, 0.2936, 0.655], ["O", "1a", 0.6623, 0.9734, 0.9835], ["O", "1a", 0.6797, 0.6584, 0.6198], ["O", "1a", 0.7138, 0.3573, 0.3437], ["O", "1a", 0.9274, 0.9627, 0.2717], ["O", "1a", 0.9758, 0.618, 0.3089], ["O", "1a", 0.9781, 0.9736, 0.6535]], "relaxed_in": "r²SCAN", "starting_structure": "a calculated one from the Alexandria database"}, "ground_state": {"method": "r²SCAN", "program": "dft", "energy_above_hull_meV_per_atom": 77, "magnetic_order": "antiferromagnetic"}, "notes_on_the_results": {"notes": ["Every transition is moved up by 0.69 eV, which makes the least direct gap 0.92 eV, as in HSE06. That is also its band gap.", "The transition across r²SCAN's least direct gap is weak: its Kane energy 2|p|²/m is 0.02 eV, as a mean over polarisations. No transition at that point up to 3.0 eV higher has a mean Kane energy of 1 eV. But absorption is strong just above that gap, so the transition across the least direct gap doesn't describe the edge.", "Up to 8 eV, the mean ε₂, smoothed, has peaks of 17 at 1.1 eV, 9.4 at 3.1 eV and 9.9 at 6.6 eV.", "Light of 589 nm lies above the direct gap, so the index there is the real part of a complex one, which we haven't tested and which can change fast with the wavelength. The mean index doesn't rise from 656 nm to 486, where it is 2.93 and 2.81, so it has no Abbe number.", "Sunlight (AM1.5G) offers 52.0 mA/cm² above the band gap of 0.92 eV, of which a film 500 nm thick on a mirror, with no reflection at its front, absorbs 52.0. With only the radiative loss of a perfect absorber with that gap, a film's efficiency would be 30.4%. That is as uncertain as the absorption near the edge.", "The shift exceeds the gap that it corrects, so the strength of the absorption near the edge is uncertain. Where that absorption is strong, the index is uncertain too, even at long wavelengths. In a magnet one shift for all transitions is crude, and those within an ion's own shell, which colour many such crystals, are missing. With Bi, spin–orbit coupling could lower the edge by anything from almost nothing to about 1.2 eV, depending on which states form it. If p, d or f levels of Bi form a band edge, spin–orbit coupling mixes them, which can brighten a weak or forbidden transition, though not one that parity forbids.", "HSE06 can hold up moments and open a false gap in a compound of a 4d or 5d metal that is really a metal, as many ruthenates and molybdates are.", "The remaining notes are on the crystal's structure and ground state.", "The crystal's relaxation began in space group I23 with 29 atoms in the primitive cell, and didn't keep that symmetry.", "Against the structure on which the magnetic orders were first compared, the lowest one's relaxation strains the crystal by up to 1.4% and shifts atoms by up to 0.60 Å.", "The ground state's band edges weren't searched for again with spin–orbit coupling, so its gap with that may be too wide.", "Without a U, the gap in r²SCAN of a compound with moments on an open d shell can be several times too narrow."]}, "run_times": {"this_property": ["HSE06 single point with band energies, 2 runs (58 atoms, 8 k-points, spin-polarised): 5.7 min (bands at 7 k-points) and 7.9 min (bands at 10 k-points) on 32 vCPUs (AMD EPYC).", "PBEsol+U single point, 6 runs (58 atoms, 4 k-points, spin-polarised): 30 to 45 s each on 4 vCPUs (AMD EPYC), summing to 3.5 min.", "PBEsol+U search for the lowest filling of the orbitals (58 atoms, 4 k-points, spin-polarised, light settings): 2.2 min on 16 vCPUs (AMD EPYC).", "HSE06 single point with band energies (58 atoms, 8 k-points, bands at 10 k-points, spin-polarised): 35 min on 32 vCPUs (AMD EPYC).", "r²SCAN single point with independent-particle optics (58 atoms, 128 k-points, 221 empty bands, spin-polarised): 3.9 h on 32 vCPUs (AMD EPYC).", "r²SCAN single point with independent-particle optics (58 atoms, 128 k-points, 1 k-point for the optics, 125 empty bands, spin-polarised): 1.7 h on 16 vCPUs (AMD EPYC).", "Together these used 179 vCPU-hours."]}}